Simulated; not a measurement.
{"formula": "Nd3S2Br5", "space_group": "Pnma", "property": "Bader charges", "method": {"name": "r²SCAN+rVV10, with Bader's analysis of the density", "program": "our DFT code", "known_error": "In our tests on ten compounds of lanthanides with 4f in the core, our DFT code's charge on the lanthanide was 0.03 to 0.08 e higher than VASP's, and no other element's differed by more."}, "notes": ["A Bader charge is not an oxidation state: in a salt it's usually smaller, and in an alloy it also counts how the atoms share the space.", "Our own script averages the atoms' charges, and gives any maximum of the density on a bond between two like atoms of a non-metal or metalloid to those atoms.", "The remaining notes are on the crystal's structure and ground state.", "Nd is calculated as trivalent, with its 4f electrons held in the core, so their moment and levels are left out. Its PAW file is pslibrary's, regenerated with an added f projector that was set by agreement with VASP.", "The gap in r²SCAN+rVV10 is usually too narrow, but the 4f levels that are left out, above all Pr's and Tb's, can really lie inside a wide gap, and make the real one narrower still."], "values": {"mean_charges_e": {"Nd": 2.02, "S": -1.25, "Br": -0.71}, "mean_basin_volumes_Å3": {"Nd": 19.0, "S": 27.4, "Br": 33.0}}, "structure": {"cell": {"a": 7.217, "b": 22.469, "c": 6.832}, "sites": [["Nd", "4c", 0.046, 0.25, 0.0556], ["Nd", "8d", 0.1202, 0.1028, 0.4457], ["S", "8d", 0.1667, 0.6741, 0.694], ["Br", "4c", 0.1685, 0.25, 0.6332], ["Br", "8d", 0.0191, 0.6192, 0.1482], ["Br", "8d", 0.182, 0.5197, 0.6641]], "relaxed_in": "r²SCAN+rVV10", "starting_structure": "a calculated one from the Materials Project"}, "ground_state": {"method": "r²SCAN+rVV10", "program": "our DFT code", "energy_above_hull_meV_per_atom": 0, "magnetic_order_without_4f_moments": "none"}, "run_times": {"this_property": ["Our DFT code, r²SCAN+rVV10 single point with Bader charges (40 atoms, 40 k-points): 42 s on 16 vCPUs (AMD EPYC)."]}}